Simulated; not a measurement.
{"formula": "SrMg4Ga2", "space_group": "Cmmm", "property": "relaxed structure and formation energy", "method": {"name": "r²SCAN", "program": "dft", "known_error": "On alloys and other crystals with few anions or none in our tests, it missed measured formation enthalpies by 0.05 eV per atom and volumes by 1.5% on average. Its competing phases and elements may have used one too. Put on one zero, their energies agreed within 0.13 meV per atom in nine of ten, but about one magnetic run in fifty ended in another state."}, "notes": ["A learned potential took the relaxation's first steps, and DFT finished it. No distortion of lower symmetry was looked for, except any that an order of spins or orbitals brings, so the crystal may be unstable against one.", "The hull is built from a list of measured and predicted phases of these elements, in the same method. Most of those were relaxed by a learned potential and then loosely by DFT, which in a few left the potential's cell as it was.", "The states at the Fermi level are averaged over about 0.1 eV.", "A label such as Mg1 counts that element's sites, in the structure's order.", "Our list of phases has no other structure of this formula, so none was compared."], "values": {"formation_energy_eV_per_atom": -0.272, "energy_above_hull_meV_per_atom": 7, "cohesive_energy_eV_per_atom": 2.32, "band_gap_eV": 0.0, "states_at_fermi_level_per_eV_per_atom": 0.4, "unenhanced_sommerfeld_coefficient_mJ_per_K2_per_mol_of_atoms": 0.94, "density_g_per_cm3": 3.24, "volume_Å3_per_atom": 23.74, "magnetic_order": "none", "dimensions_of_bonding": 3, "is_polar": false, "nearest_neighbours_Å": {"Ga–Ga": 2.52, "Mg–Ga": 2.79, "Sr–Ga": 3.46}, "neighbours": {"Sr": "8 Ga at 3.46 Å and 8 Mg at 3.67 Å", "Mg1": "2 Ga at 2.80 Å (109° apart), 8 Mg (4 at 3.20 and 4 at 3.22 Å) and 2 Sr at 3.67 Å [cuboctahedron]", "Mg2": "2 Ga at 2.79 Å (109° apart), 8 Mg (2 at 3.20, 2 at 3.21 and 4 at 3.22 Å) and 2 Sr at 3.67 Å", "Ga": "1 Ga at 2.52 Å, 4 Mg (2 at 2.79 and 2 at 2.80 Å) and 4 Sr at 3.46 Å"}, "lowest_mixture_of_other_formulas": [{"formula": "SrMg2Ga2", "space_group": "I4/mmm", "share_of_atoms": 0.714, "formation_energy_eV_per_atom": -0.39, "structure_is_from": "OQMD"}, {"formula": "Mg", "share_of_atoms": 0.286}], "energy_above_that_mixture_meV_per_atom": 7}, "structure": {"cell": {"a": 4.556, "b": 16.008, "c": 4.556}, "sites": [["Sr", "2a", 0, 0, 0], ["Mg", "4i", 0, 0.3202, 0], ["Mg", "4j", 0, 0.1794, 0.5], ["Ga", "4j", 0, 0.4214, 0.5]], "relaxed_in": "r²SCAN", "before_relaxation": {"source": "a calculated one from the Alexandria database", "space_group": "Cmmm", "cell": {"a": 4.581, "b": 16.06, "c": 4.586}, "sites": [["Sr", "2a", 0, 0, 0], ["Mg", "4i", 0, 0.3195, 0], ["Mg", "4j", 0, 0.1804, 0.5], ["Ga", "4j", 0, 0.4202, 0.5]]}}, "notes_on_the_results": {"notes": ["The formation energy is relative to fcc Sr (ferromagnetic in r²SCAN, unlike the real metal; the moments lower it by about 8 meV per atom), hcp Mg and α-Ga.", "The relaxed crystal is itself among the listed phases, one from Alexandria.", "No moments survive from a start with parallel spins."]}, "run_times": {"relaxation_and_ground_state": ["The learned potential PET-MAD, first guess at the structure, which DFT may not use (7 atoms): 8 s on 4 vCPUs (Intel Xeon).", "r²SCAN single point, 4 runs (7 atoms): from 11 s (75 k-points, spin-polarised) to 21 s (216 k-points, spin-polarised, light settings) on 4 vCPUs (AMD EPYC), summing to 64 s.", "r²SCAN relaxation (7 atoms, 216 k-points, 5 steps): 22 s on 4 vCPUs (AMD EPYC).", "r²SCAN single point with band energies (7 atoms, 280 k-points, bands at 238 k-points): 10 s on 16 vCPUs (AMD EPYC).", "Together these used 8.9 vCPU-minutes."]}}